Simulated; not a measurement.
{"formula": "Ag13In2", "space_group": "P-1", "property": "electric field gradients and quadrupole couplings", "method": {"name": "r²SCAN", "program": "dft", "known_error": "In our tests on 74 crystals, 83 quadrupole couplings of various elements lay typically 10% from the measured ones, and within 25% four times in five, though small ones can be far off."}, "notes": ["The gradients are for atoms at rest. Vzz is the tensor's principal value of largest size. A coupling is the size of eQVzz/h, for the isotope's tabulated quadrupole moment Q (Stone, IAEA, INDC(NDS)-0833, 2021). A site's number counts its element's sites in the structure's order.", "Spin–orbit coupling is left out, which can move the gradients at and beside In. In our tests it moved some heavy elements' by next to nothing, and Bi's in Bi₂Se₃ by over half."], "caution": "Some of these results are doubtful; see the notes after them.", "values": {"sites": {"Ag1": {"Vzz_1e21_V_per_m2": -1.77, "asymmetry": 0.26}, "Ag2": {"Vzz_1e21_V_per_m2": 0.99, "asymmetry": 0.38}, "Ag3": {"Vzz_1e21_V_per_m2": 0.73, "asymmetry": 0.44}, "Ag4": {"Vzz_1e21_V_per_m2": -0.78, "asymmetry": 0.75}, "Ag5": {"Vzz_1e21_V_per_m2": -0.65, "asymmetry": 0.71}, "Ag6": {"Vzz_1e21_V_per_m2": 0.69, "asymmetry": 0.34}, "Ag7": {"Vzz_1e21_V_per_m2": null}, "In": {"Vzz_1e21_V_per_m2": 2.02, "asymmetry": 0.49, "Vzz_axis": "along its bonds to Ag and In", "isotope": "115In", "quadrupole_coupling_size_MHz": 37.8, "highest_NQR_line_MHz": 6.17}}}, "structure": {"cell": {"a": 5.079, "b": 7.205, "c": 7.777, "alpha": 108.52, "beta": 96.31, "gamma": 89.59}, "sites": [["Ag", "1a", 0, 0, 0], ["Ag", "2i", 0.1361, 0.2683, 0.8023], ["Ag", "2i", 0.2011, 0.4035, 0.1953], ["Ag", "2i", 0.271, 0.5331, 0.6028], ["Ag", "2i", 0.334, 0.6661, 0.0007], ["Ag", "2i", 0.3968, 0.7981, 0.3989], ["Ag", "2i", 0.4656, 0.9335, 0.8039], ["In", "2i", 0.072, 0.1408, 0.3952]], "relaxed_in": "r²SCAN", "starting_structure": "a calculated one from the Alexandria database"}, "ground_state": {"method": "r²SCAN", "program": "dft", "energy_above_hull_meV_per_atom": 8, "magnetic_order": "none"}, "notes_on_the_results": {"notes": ["In 10²¹ V/m², Vzz comes out as −0.64 (asymmetry 0.40) at Ag7. That isn't given as a value, since it changes much with the k-points.", "At In, a coarser mesh of k-points changes the gradient by 13%.", "By Löwdin's projections, In's p orbital along the axis of Vzz holds 0.86 electrons, and the two across it 0.96 each on average. These counts move charge from anions to cations, so they compare only between sites with like neighbours, and to about 0.03 electron. In our tests an imbalance of under 0.2 electron followed the gradient poorly.", "At Ag1, Ag2, Ag3, Ag4, Ag5 and Ag6, a coarser mesh of k-points may change the gradient by up to a quarter, or by 0.04 × 10²¹ V/m² where it is small."]}, "run_times": {"this_property": ["r²SCAN single point with electric field gradients, 2 runs (15 atoms): 16 s (350 k-points) and 43 s (768 k-points) on 16 vCPUs (AMD EPYC).", "r²SCAN single point (15 atoms, 350 k-points): 37 s on 16 vCPUs (AMD EPYC).", "Together these used 26 vCPU-minutes."]}}